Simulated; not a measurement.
{"formula": "CuZn2InS4", "space_group": "I-42m", "property": "point defect", "of": {"defect": "Mn on Zn's site"}, "method": {"name": "DD-RSH-CAM supercell at one k-point, with the atoms held where r²SCAN left them after a search in PBEsol, and corrected for its size", "program": "VASP 6.6.1, with our DFT code for the band gap and the permittivities, our DFT code for the step to the valence-band top, and pydefect 0.10.1 for the correction", "known_error": "Only four levels of V to Ni in semiconductors were checked, which were 0.5 eV from measured ones on average and up to 1.2. Any check of this hybrid's levels against measurement, here or in the notes, used r²SCAN's step from the supercell's highest filled level to the valence-band top. None was repeated with the hybrid's own step, which is used here. That step is calculated in our DFT code, and is taken to be the same in VASP."}, "notes": ["Charges from +3 to −1 were calculated, in a supercell of 48 atoms whose images lie 10.2 Å apart. There, at one mean-value k-point, away from Γ, VASP relaxed 25 defect structures with PBEsol, and then, with r²SCAN, the best at each charge that the defect held. A relaxation stops, often at its first step in the second functional, once it is predicted to gain under 4 meV more in the first or 8 meV in the second, and that gain is counted. One that runs out of steps may have up to 50 meV left. The size correction (after Kumagai and Oba) uses a static permittivity of 9.5 to 9.8 by axis.", "Where Mn has a partly filled d or f shell, its levels are less sure, since its structures and spins come from semilocal functionals, and a hybrid too can misplace such a shell.", "Only the nearest neighbours are listed, so longer bonds may be left out.", "The remaining notes are on the crystal's structure and ground state.", "r²SCAN puts Cu's and Ag's filled d levels too high, so such a compound's gap is typically 0.6 to 1.1 eV too narrow, and can close."], "structure": {"cell": {"a": 5.454, "c": 10.958}, "sites": [["Cu", "2a", 0, 0, 0], ["Zn", "4d", 0, 0.5, 0.25], ["In", "2b", 0, 0, 0.5], ["S", "8i", 0.2362, 0.2362, 0.1286]], "relaxed_in": "r²SCAN", "starting_structure": "a calculated one from the Materials Project"}, "values": {"host_band_gap_eV": 2.71, "stable_charges": [1, 0], "transition_levels": [{"charges": "+1/0", "above_valence_band_eV": 0.72, "below_conduction_band_eV": 1.98}]}, "ground_state": {"method": "r²SCAN", "program": "our DFT code", "energy_above_hull_meV_per_atom": 5, "magnetic_order": "none"}, "notes_on_the_results": {"notes": ["VASP then ran DD-RSH-CAM on three of the defect's structures and on the perfect cell, with the atoms held. Those are the states that were stable in r²SCAN or might become so, with any other spin that lay lowest in PBEsol but that neither of the two could hold, and the hybrid hasn't tested any other charge. The valence-band top is the perfect cell's highest level, moved by DD-RSH-CAM's own step from its k-point to the true top, and the gap of 2.7 eV is DD-RSH-CAM's by our DFT code. The step from the perfect cell's highest filled level to the valence-band top is 0.29 eV, by two DD-RSH-CAM runs in our DFT code on r²SCAN's structures: the perfect supercell at its one k-point, and the crystal's own cell on a k-mesh. Having only one k-point shifts that level, usually downwards through the exact exchange, and counting the step from it cancels that error. DD-RSH-CAM's share of exact exchange falls from 100% at short range to 15% at long range, which is the inverse of the crystal's electronic permittivity, and is half way between at 0.4 Å. In our tests DD-RSH-CAM gives Cu₂O its measured gap, but makes those of CuCl, CuBr and CuI 0.5 to 0.8 eV too wide.", "As the Fermi level rises through the gap, the defect's charge goes from +1 to 0. (+1/0) lies 0.72 eV above the valence-band top and 1.98 eV below the conduction-band bottom. No negative state was found to be stable in the gap.", "Counting from the valence-band top, the study from r²SCAN's energies, in HSE06's gap of 2.0 eV, has no level in the gap.", "At a charge of +1, with four unpaired electrons and 82% of the atoms' spin on one Mn, it has 4 S at 2.41 Å, where Zn had 4 S at 2.34 Å. At a charge of 0, with five unpaired electrons and 99% of the atoms' spin on one Mn, it has 4 S at 2.41 Å, where Zn had 4 S at 2.34 Å."]}, "run_times": {"this_property": ["Our DFT code, r²SCAN DFPT permittivity and Born charges with their ground state (8 atoms, 147 k-points, further k-points of its own for the field's response): 15 s on 16 vCPUs (AMD EPYC).", "Our DFT code, RPA@r²SCAN dielectric matrix at one q-point with its ground state (8 atoms, 4 k-points, 680 empty bands, 150 eV screening cutoff): 13 s on 16 vCPUs (Intel Xeon).", "Our DFT code, DD-RSH-CAM single point (8 atoms, 5×5×5 k-mesh): 51 s on 16 vCPUs (AMD EPYC).", "Our DFT code, r²SCAN single point (8 atoms, 75 k-points): 5 s on 4 vCPUs (Intel Xeon 6975P-C).", "Our DFT code, HSE06 single point (8 atoms, 5×5×5 k-mesh): 33 s on 16 vCPUs (AMD EPYC).", "Our DFT code, r²SCAN single point with band energies (8 atoms, 147 k-points, bands at 4 k-points): 5 s on 4 vCPUs (Intel Xeon 6975P-C).", "Our DFT code, r²SCAN DFPT Γ-point phonons, permittivity and Born charges with their ground state (8 atoms, 147 k-points, further k-points of its own for the field's response): 79 s on 4 vCPUs (Intel Xeon 6975P-C).", "pydefect, finite-size charge corrections, 28 runs: 1 to 2 s each on 4 vCPUs, summing to 55 s.", "Our DFT code, DD-RSH-CAM single point of the perfect supercell for the step to the valence-band top (48 atoms, 1 k-point): 13 s on 16 vCPUs (Intel Xeon).", "Our DFT code, DD-RSH-CAM single point with band edges for the step to the valence-band top (8 atoms, 125 k-points): 13 s on 16 vCPUs (Intel Xeon).", "Its runs, timed or not, include those on the perfect crystal, and the semilocal search for the defect's structures."]}}